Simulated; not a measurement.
{"material": "monolayer MoSe₂ on NbC(100)", "family": "contacts to monolayer semiconductors", "design": {"channel": "MoSe2", "contact": "NbC", "face": null}, "system": "monolayer MoSe₂ on NbC(100)", "channel": "MoSe₂", "contact": "NbC", "contact_structure": "rock salt", "contact_face": "(100)", "method": "One unstrained sheet on a slab of the contact, relaxed in r²SCAN+rVV10 by our DFT code, with 0.1 eV of Gaussian smearing, from a structure that the learned potential PET-MAD had chosen and relaxed. The free sheet's HSE06 band edges, with spin–orbit shifts from r²SCAN in VASP, are placed by the electrostatic potential at the sheet's innermost atoms. The values are the cells' weighted mean.", "check_against_measurements": {"summary": "Against published spectra of 18 monolayers on clean conductors (such as those of Bruix et al.), hole barriers were 0.20 eV off (root mean square, and 0.64 at worst), and the change from one channel to another 0.13 eV off, while three monolayer transistors' electron barriers (Xing et al. and Liu et al.) were 0.16 to 0.63 eV under the calculated ones. The change from one contact to another is much less sure: in those spectra it was 0.23 eV off, no better than predicting no change (0.20), and in devices, mostly of thicker flakes that were calculated as one sheet, it was 0.34 eV off against 0.42, a gain that rests on one laboratory's series, with only 5 of 14 large calculated changes measured at half their size or more. One more measured contact gave no result, as its relaxation didn't settle. A later comparison, with one spectrum each of MoSSe, WSSe, PtTe₂, phosphorene, arsenene and PbI₂ (such as that of Sakano et al.), was worse: their hole barriers were 0.38 eV off (0.73 for phosphorene), and a change of channel 0.41 eV, against 0.73 for predicting none. Beyond those, only the dichalcogenides of Mo and W, PtSe₂, InSe and GaSe were compared. The other properties, the metallic compounds and most of the other contacts weren't.", "properties": {"electron barrier": {"bar": "missed, with an error of 0.23 eV in a change of contact in spectra, against 0.20 for predicting no change, though it met the bar in devices and, over all the spectra, for a change of channel", "least_change_taken_as_resolved": "0.45 eV"}, "hole barrier": {"bar": "missed, with an error of 0.23 eV in a change of contact in spectra, against 0.20 for predicting no change, though it met the bar in devices and, over all the spectra, for a change of channel", "least_change_taken_as_resolved": "0.45 eV"}}, "failed": {"a barrier's change between two contacts, against spectra": "an error in a change of 0.23 eV, against a bar of 0.40 and 0.20 for predicting no change, though it beat that against devices"}}, "limits": "This is an ideal, clean and static contact to an undoped sheet, unlike a metal that is evaporated straight onto one. The free sheet's edges are moved rigidly, which leaves out the contact's screening of the gap and the mixing of their states. Barriers read from transistors can be far lower. Only pure Fe, Co and Ni have spin, and no charge density wave is looked for, though a contact's free top layer can relax into one. The sheet can shift one thin slab's work function by up to about 0.3 eV.", "definitions": "The electron barrier is the sheet's conduction edge less the Fermi level, and the hole barrier the Fermi level less its valence edge. The spacing is between the two facing planes of atoms. The work of separation parts the two without letting either relax.", "free_sheet": {"structure": "2H", "lattice_A": [3.304, 3.304], "ionisation_energy_eV": 5.622, "electron_affinity_eV": 3.817}, "values": {"electron_barrier_eV": 0.307, "hole_barrier_eV": 1.498, "work_function_of_slab_underside_eV": 3.73, "vacuum_level_change_on_adding_sheet_eV": 0.398, "rigid_work_of_separation_J_per_m2": 0.591, "spacing_between_outer_planes_A": 3.108}, "cells": [{"contact_thickness": "4 planes", "contact_strains": [0.0441, -0.0136], "area_A2": 113.42, "weight": 0.5, "values": {"electron_barrier_eV": 0.297, "hole_barrier_eV": 1.508, "work_function_of_slab_underside_eV": 3.69, "vacuum_level_change_on_adding_sheet_eV": 0.429, "rigid_work_of_separation_J_per_m2": 0.577, "spacing_between_outer_planes_A": 3.13}, "largest_force_eV_per_A": 0.013, "structure_from_learned_potential": {"cell_A": [[-9.911, 0.0, 0.0], [3.304, -11.444, 0.0], [0.0, 0.0, 27.406]], "symbols": ["Mo", "Se", "Se", "Mo", "Se", "Se", "Mo", "Se", "Se", "Mo", "Se", "Se", "Mo", "Se", "Se", "Mo", "Se", "Se", "Mo", "Se", "Se", "Mo", "Se", "Se", "Mo", "Se", "Se", "Mo", "Se", "Se", "Mo", "Se", "Se", "Mo", "Se", "Se", "Nb", "Nb", "Nb", "Nb", "Nb", "Nb", "Nb", "Nb", "Nb", "Nb", "Nb", "C", "C", "C", "C", "C", "C", "C", "C", "C", "C", "C", "Nb", "Nb", "Nb", "Nb", "Nb", "Nb", "Nb", "Nb", "Nb", "Nb", "Nb", "C", "C", "C", "C", "C", "C", "C", "C", "C", "C", "C", "Nb", "Nb", "Nb", "Nb", "Nb", "Nb", "Nb", "Nb", "Nb", "Nb", "Nb", "C", "C", "C", "C", "C", "C", "C", "C", "C", "C", "C", "Nb", "Nb", "Nb", "Nb", "Nb", "Nb", "Nb", "Nb", "Nb", "Nb", "Nb", "C", "C", "C", "C", "C", "C", "C", "C", "C", "C", "C"], "positions_A": [[-11.724, -14.792, 18.736], [-11.702, -12.879, 20.395], [-11.69, -12.9, 17.077], [-13.338, -11.92, 18.726], [-13.335, -10.0, 20.361], [-13.335, -10.015, 17.046], [-15.003, -9.071, 18.704], [-15.029, -7.166, 20.361], [-15.027, -7.164, 17.052], [-8.417, -14.792, 18.755], [-8.404, -12.877, 20.406], [-8.388, -12.902, 17.109], [-10.048, -11.934, 18.726], [-10.047, -10.007, 20.355], [-10.034, -10.05, 17.023], [-11.688, -9.056, 18.682], [-11.705, -7.161, 20.353], [-11.719, -7.123, 17.033], [-13.375, -6.208, 18.713], [-13.38, -4.316, 20.396], [-13.381, -4.291, 17.095], [-5.108, -14.779, 18.738], [-5.079, -12.872, 20.4], [-5.081, -12.871, 17.094], [-6.74, -11.933, 18.746], [-6.75, -10.005, 20.37], [-6.733, -10.054, 17.063], [-8.398, -9.073, 18.682], [-8.416, -7.169, 20.345], [-8.422, -7.16, 17.008], [-10.062, -6.194, 18.693], [-10.058, -4.312, 20.392], [-10.074, -4.257, 17.08], [-6.771, -6.211, 18.693], [-6.768, -4.32, 20.384], [-6.777, -4.288, 17.064], [1.207, -7.281, 13.624], [0.29, -10.395, 13.619], [-0.006, 0.013, 13.609], [-0.895, -3.131, 13.611], [-1.799, -6.262, 13.614], [-2.713, -9.377, 13.612], [-3.91, -2.073, 13.609], [-4.798, -5.198, 13.608], [-5.705, -8.312, 13.61], [-6.914, -1.049, 13.608], [-7.796, -4.17, 13.61], [-3.751, -7.287, 13.801], [-4.665, -10.41, 13.801], [-1.66, -11.443, 13.805], [-5.852, -3.121, 13.801], [-6.749, -6.241, 13.804], [2.248, -9.36, 13.802], [-8.865, -2.093, 13.797], [0.156, -5.213, 13.802], [-0.754, -8.328, 13.807], [-1.957, -1.035, 13.796], [-2.844, -4.161, 13.797], [-6.758, -6.242, 11.475], [2.252, -9.364, 11.475], [-4.655, -10.404, 11.475], [-8.86, -2.081, 11.475], [0.15, -5.202, 11.475], [-0.751, -8.323, 11.475], [-1.952, -1.04, 11.475], [-2.853, -4.162, 11.475], [-3.754, -7.283, 11.475], [-4.956, 0.0, 11.475], [-5.856, -3.121, 11.475], [-1.802, -6.242, 11.557], [-2.703, -9.364, 11.557], [0.3, -10.404, 11.557], [-3.904, -2.081, 11.557], [-4.805, -5.202, 11.557], [-5.706, -8.323, 11.557], [-6.908, -1.04, 11.557], [-7.809, -4.162, 11.557], [1.201, -7.283, 11.557], [0.0, 0.0, 11.557], [-0.901, -3.121, 11.557], [-4.805, -5.202, 9.34], [-5.706, -8.323, 9.34], [-2.703, -9.364, 9.34], [-6.908, -1.04, 9.34], [-7.809, -4.162, 9.34], [1.201, -7.283, 9.34], [0.0, 0.0, 9.34], [-0.901, -3.121, 9.34], [-1.802, -6.242, 9.34], [0.3, -10.404, 9.34], [-3.904, -2.081, 9.34], [0.15, -5.202, 9.244], [-0.751, -8.323, 9.244], [2.252, -9.364, 9.244], [-1.952, -1.04, 9.244], [-2.853, -4.162, 9.244], [-3.754, -7.283, 9.244], [-1.652, -11.444, 9.244], [-5.856, -3.121, 9.244], [-6.758, -6.242, 9.244], [-4.655, -10.404, 9.244], [-8.86, -2.081, 9.244], [-2.853, -4.162, 7.198], [-3.754, -7.283, 7.198], [-0.751, -8.323, 7.198], [-1.652, -11.444, 7.198], [-5.856, -3.121, 7.198], [-6.758, -6.242, 7.198], [-4.655, -10.404, 7.198], [-8.86, -2.081, 7.198], [0.15, -5.202, 7.198], [2.252, -9.364, 7.198], [-1.952, -1.04, 7.198], [-7.809, -4.162, 7.0], [1.201, -7.283, 7.0], [-5.706, -8.323, 7.0], [3.304, -11.444, 7.0], [-0.901, -3.121, 7.0], [-1.802, -6.242, 7.0], [0.3, -10.404, 7.0], [-3.904, -2.081, 7.0], [-4.805, -5.202, 7.0], [-2.703, -9.364, 7.0], [-6.908, -1.04, 7.0]]}, "structure_after_dft": {"cell_A": [[-9.911, 0.0, 0.0], [3.304, -11.444, 0.0], [0.0, 0.0, 27.406]], "symbols": ["Mo", "Se", "Se", "Mo", "Se", "Se", "Mo", "Se", "Se", "Mo", "Se", "Se", "Mo", "Se", "Se", "Mo", "Se", "Se", "Mo", "Se", "Se", "Mo", "Se", "Se", "Mo", "Se", "Se", "Mo", "Se", "Se", "Mo", "Se", "Se", "Mo", "Se", "Se", "Nb", "Nb", "Nb", "Nb", "Nb", "Nb", "Nb", "Nb", "Nb", "Nb", "Nb", "C", "C", "C", "C", "C", "C", "C", "C", "C", "C", "C", "Nb", "Nb", "Nb", "Nb", "Nb", "Nb", "Nb", "Nb", "Nb", "Nb", "Nb", "C", "C", "C", "C", "C", "C", "C", "C", "C", "C", "C", "Nb", "Nb", "Nb", "Nb", "Nb", "Nb", "Nb", "Nb", "Nb", "Nb", "Nb", "C", "C", "C", "C", "C", "C", "C", "C", "C", "C", "C", "Nb", "Nb", "Nb", "Nb", "Nb", "Nb", "Nb", "Nb", "Nb", "Nb", "Nb", "C", "C", "C", "C", "C", "C", "C", "C", "C", "C", "C"], "positions_A": [[-11.728, -14.796, 18.567], [-11.698, -12.879, 20.219], [-11.677, -12.904, 16.896], [-13.326, -11.91, 18.553], [-13.319, -9.988, 20.18], [-13.315, -10.005, 16.855], [-14.99, -9.073, 18.526], [-15.031, -7.168, 20.18], [-15.031, -7.17, 16.863], [-8.422, -14.791, 18.598], [-8.4, -12.875, 20.247], [-8.384, -12.906, 16.94], [-10.039, -11.933, 18.56], [-10.039, -9.999, 20.174], [-10.016, -10.059, 16.842], [-11.675, -9.048, 18.499], [-11.703, -7.154, 20.172], [-11.716, -7.101, 16.846], [-13.376, -6.206, 18.538], [-13.39, -4.321, 20.231], [-13.39, -4.29, 16.919], [-5.106, -14.773, 18.574], [-5.065, -12.864, 20.233], [-5.072, -12.865, 16.921], [-6.732, -11.933, 18.586], [-6.739, -10.0, 20.196], [-6.722, -10.068, 16.881], [-8.388, -9.076, 18.504], [-8.414, -7.168, 20.162], [-8.426, -7.161, 16.832], [-10.062, -6.186, 18.519], [-10.058, -4.309, 20.225], [-10.082, -4.238, 16.908], [-6.773, -6.211, 18.512], [-6.771, -4.324, 20.209], [-6.793, -4.282, 16.881], [1.213, -7.279, 13.715], [0.281, -10.384, 13.711], [-0.015, 0.023, 13.684], [-0.889, -3.136, 13.689], [-1.793, -6.274, 13.702], [-2.727, -9.384, 13.695], [-3.909, -2.066, 13.687], [-4.786, -5.193, 13.681], [-5.707, -8.3, 13.686], [-6.923, -1.053, 13.68], [-7.785, -4.175, 13.694], [-3.751, -7.284, 13.812], [-4.668, -10.409, 13.812], [-1.662, -11.44, 13.815], [-5.85, -3.118, 13.812], [-6.749, -6.238, 13.817], [2.246, -9.353, 13.813], [-8.863, -2.094, 13.807], [0.159, -5.216, 13.812], [-0.754, -8.328, 13.818], [-1.958, -1.029, 13.805], [-2.842, -4.158, 13.803], [-6.758, -6.242, 11.54], [2.252, -9.364, 11.54], [-4.655, -10.404, 11.54], [-8.86, -2.081, 11.54], [0.15, -5.202, 11.54], [-0.751, -8.323, 11.54], [-1.952, -1.04, 11.54], [-2.853, -4.162, 11.54], [-3.754, -7.283, 11.54], [-4.956, 0.0, 11.54], [-5.856, -3.121, 11.54], [-1.802, -6.242, 11.645], [-2.703, -9.364, 11.645], [0.3, -10.404, 11.645], [-3.904, -2.081, 11.645], [-4.805, -5.202, 11.645], [-5.706, -8.323, 11.645], [-6.908, -1.04, 11.645], [-7.809, -4.162, 11.645], [1.201, -7.283, 11.645], [0.0, 0.0, 11.645], [-0.901, -3.121, 11.645], [-4.805, -5.202, 9.429], [-5.706, -8.323, 9.429], [-2.703, -9.364, 9.429], [-6.908, -1.04, 9.429], [-7.809, -4.162, 9.429], [1.201, -7.283, 9.429], [0.0, 0.0, 9.429], [-0.901, -3.121, 9.429], [-1.802, -6.242, 9.429], [0.3, -10.404, 9.429], [-3.904, -2.081, 9.429], [0.15, -5.202, 9.308], [-0.751, -8.323, 9.308], [2.252, -9.364, 9.308], [-1.952, -1.04, 9.308], [-2.853, -4.162, 9.308], [-3.754, -7.283, 9.308], [-1.652, -11.444, 9.308], [-5.856, -3.121, 9.308], [-6.758, -6.242, 9.308], [-4.655, -10.404, 9.308], [-8.86, -2.081, 9.308], [-2.853, -4.162, 7.277], [-3.754, -7.283, 7.277], [-0.751, -8.323, 7.277], [-1.652, -11.444, 7.277], [-5.856, -3.121, 7.277], [-6.758, -6.242, 7.277], [-4.655, -10.404, 7.277], [-8.86, -2.081, 7.277], [0.15, -5.202, 7.277], [2.252, -9.364, 7.277], [-1.952, -1.04, 7.277], [-7.809, -4.162, 7.119], [1.201, -7.283, 7.119], [-5.706, -8.323, 7.119], [3.304, -11.444, 7.119], [-0.901, -3.121, 7.119], [-1.802, -6.242, 7.119], [0.3, -10.404, 7.119], [-3.904, -2.081, 7.119], [-4.805, -5.202, 7.119], [-2.703, -9.364, 7.119], [-6.908, -1.04, 7.119]]}}, {"contact_thickness": "5 planes", "contact_strains": [0.0441, -0.0136], "area_A2": 113.42, "weight": 0.5, "values": {"electron_barrier_eV": 0.317, "hole_barrier_eV": 1.488, "work_function_of_slab_underside_eV": 3.769, "vacuum_level_change_on_adding_sheet_eV": 0.367, "rigid_work_of_separation_J_per_m2": 0.605, "spacing_between_outer_planes_A": 3.085}, "largest_force_eV_per_A": 0.026, "structure_from_learned_potential": {"cell_A": [[-9.911, 0.0, 0.0], [3.304, -11.444, 0.0], [0.0, 0.0, 29.643]], "symbols": ["Mo", "Se", "Se", "Mo", "Se", "Se", "Mo", "Se", "Se", "Mo", "Se", "Se", "Mo", "Se", "Se", "Mo", "Se", "Se", "Mo", "Se", "Se", "Mo", "Se", "Se", "Mo", "Se", "Se", "Mo", "Se", "Se", "Mo", "Se", "Se", "Mo", "Se", "Se", "Nb", "Nb", "Nb", "Nb", "Nb", "Nb", "Nb", "Nb", "Nb", "Nb", "Nb", "C", "C", "C", "C", "C", "C", "C", "C", "C", "C", "C", "Nb", "Nb", "Nb", "Nb", "Nb", "Nb", "Nb", "Nb", "Nb", "Nb", "Nb", "C", "C", "C", "C", "C", "C", "C", "C", "C", "C", "C", "Nb", "Nb", "Nb", "Nb", "Nb", "Nb", "Nb", "Nb", "Nb", "Nb", "Nb", "C", "C", "C", "C", "C", "C", "C", "C", "C", "C", "C", "Nb", "Nb", "Nb", "Nb", "Nb", "Nb", "Nb", "Nb", "Nb", "Nb", "Nb", "C", "C", "C", "C", "C", "C", "C", "C", "C", "C", "C", "Nb", "Nb", "Nb", "Nb", "Nb", "Nb", "Nb", "Nb", "Nb", "Nb", "Nb", "C", "C", "C", "C", "C", "C", "C", "C", "C", "C", "C"], "positions_A": [[-11.864, -10.598, 20.934], [-11.883, -8.698, 22.604], [-11.886, -8.686, 19.288], [-13.53, -7.727, 20.943], [-13.512, -5.835, 22.632], [-13.522, -5.806, 19.316], [-15.16, -4.86, 20.988], [-15.142, -2.943, 22.631], [-15.135, -2.962, 19.331], [-8.548, -10.581, 20.929], [-8.565, -8.691, 22.61], [-8.574, -8.648, 19.302], [-10.228, -7.734, 20.962], [-10.223, -5.836, 22.638], [-10.219, -5.829, 19.331], [-11.864, -4.868, 20.973], [-11.84, -2.949, 22.619], [-11.832, -2.973, 19.301], [-13.486, -1.998, 20.957], [-13.501, -0.084, 22.598], [-13.499, -0.09, 19.289], [-5.252, -10.59, 20.913], [-5.261, -8.698, 22.597], [-5.278, -8.659, 19.264], [-6.915, -7.72, 20.96], [-6.905, -5.827, 22.643], [-6.909, -5.797, 19.345], [-8.563, -4.875, 20.991], [-8.553, -2.952, 22.628], [-8.531, -2.997, 19.317], [-10.19, -2.008, 20.942], [-10.198, -0.091, 22.584], [-10.198, -0.104, 19.249], [-6.892, -2.017, 20.963], [-6.911, -0.093, 22.595], [-6.898, -0.132, 19.275], [1.205, -7.296, 15.85], [0.296, -10.415, 15.85], [-0.006, -0.005, 15.864], [-0.913, -3.119, 15.852], [-1.797, -6.241, 15.849], [-2.696, -9.354, 15.853], [-3.912, -2.088, 15.849], [-4.799, -5.214, 15.849], [-5.697, -8.334, 15.859], [-6.912, -1.024, 15.854], [-7.813, -4.156, 15.852], [-3.748, -7.289, 16.048], [-4.654, -10.405, 16.049], [-1.657, -11.446, 16.044], [-5.866, -3.127, 16.04], [-6.755, -6.252, 16.041], [2.254, -9.371, 16.048], [-8.865, -2.076, 16.045], [0.154, -5.197, 16.041], [-0.744, -8.322, 16.044], [-1.961, -1.047, 16.05], [-2.858, -4.167, 16.045], [-6.758, -6.242, 13.732], [2.252, -9.364, 13.732], [-4.655, -10.404, 13.732], [-8.86, -2.081, 13.732], [0.15, -5.202, 13.732], [-0.751, -8.323, 13.732], [-1.952, -1.04, 13.732], [-2.853, -4.162, 13.732], [-3.754, -7.283, 13.732], [-4.956, 0.0, 13.732], [-5.856, -3.121, 13.732], [-1.802, -6.242, 13.786], [-2.703, -9.364, 13.786], [0.3, -10.404, 13.786], [-3.904, -2.081, 13.786], [-4.805, -5.202, 13.786], [-5.706, -8.323, 13.786], [-6.908, -1.04, 13.786], [-7.809, -4.162, 13.786], [1.201, -7.283, 13.786], [0.0, 0.0, 13.786], [-0.901, -3.121, 13.786], [-4.805, -5.202, 11.523], [-5.706, -8.323, 11.523], [-2.703, -9.364, 11.523], [-6.908, -1.04, 11.523], [-7.809, -4.162, 11.523], [1.201, -7.283, 11.523], [0.0, 0.0, 11.523], [-0.901, -3.121, 11.523], [-1.802, -6.242, 11.523], [0.3, -10.404, 11.523], [-3.904, -2.081, 11.523], [0.15, -5.202, 11.525], [-0.751, -8.323, 11.525], [2.252, -9.364, 11.525], [-1.952, -1.04, 11.525], [-2.853, -4.162, 11.525], [-3.754, -7.283, 11.525], [-1.652, -11.444, 11.525], [-5.856, -3.121, 11.525], [-6.758, -6.242, 11.525], [-4.655, -10.404, 11.525], [-8.86, -2.081, 11.525], [-2.853, -4.162, 9.326], [-3.754, -7.283, 9.326], [-0.751, -8.323, 9.326], [-1.652, -11.444, 9.326], [-5.856, -3.121, 9.326], [-6.758, -6.242, 9.326], [-4.655, -10.404, 9.326], [-8.86, -2.081, 9.326], [0.15, -5.202, 9.326], [2.252, -9.364, 9.326], [-1.952, -1.04, 9.326], [-7.809, -4.162, 9.259], [1.201, -7.283, 9.259], [-5.706, -8.323, 9.259], [3.304, -11.444, 9.259], [-0.901, -3.121, 9.259], [-1.802, -6.242, 9.259], [0.3, -10.404, 9.259], [-3.904, -2.081, 9.259], [-4.805, -5.202, 9.259], [-2.703, -9.364, 9.259], [-6.908, -1.04, 9.259], [-0.901, -3.121, 7.203], [-1.802, -6.242, 7.203], [1.201, -7.283, 7.203], [0.3, -10.404, 7.203], [-3.904, -2.081, 7.203], [-4.805, -5.202, 7.203], [-2.703, -9.364, 7.203], [-6.908, -1.04, 7.203], [-7.809, -4.162, 7.203], [-5.706, -8.323, 7.203], [0.0, 0.0, 7.203], [-5.856, -3.121, 7.0], [-6.758, -6.242, 7.0], [-3.754, -7.283, 7.0], [-4.655, -10.404, 7.0], [-8.86, -2.081, 7.0], [0.15, -5.202, 7.0], [2.252, -9.364, 7.0], [-1.952, -1.04, 7.0], [-2.853, -4.162, 7.0], [-0.751, -8.323, 7.0], [-1.652, -11.444, 7.0]]}, "structure_after_dft": {"cell_A": [[-9.911, 0.0, 0.0], [3.304, -11.444, 0.0], [0.0, 0.0, 29.643]], "symbols": ["Mo", "Se", "Se", "Mo", "Se", "Se", "Mo", "Se", "Se", "Mo", "Se", "Se", "Mo", "Se", "Se", "Mo", "Se", "Se", "Mo", "Se", "Se", "Mo", "Se", "Se", "Mo", "Se", "Se", "Mo", "Se", "Se", "Mo", "Se", "Se", "Mo", "Se", "Se", "Nb", "Nb", "Nb", "Nb", "Nb", "Nb", "Nb", "Nb", "Nb", "Nb", "Nb", "C", "C", "C", "C", "C", "C", "C", "C", "C", "C", "C", "Nb", "Nb", "Nb", "Nb", "Nb", "Nb", "Nb", "Nb", "Nb", "Nb", "Nb", "C", "C", "C", "C", "C", "C", "C", "C", "C", "C", "C", "Nb", "Nb", "Nb", "Nb", "Nb", "Nb", "Nb", "Nb", "Nb", "Nb", "Nb", "C", "C", "C", "C", "C", "C", "C", "C", "C", "C", "C", "Nb", "Nb", "Nb", "Nb", "Nb", "Nb", "Nb", "Nb", "Nb", "Nb", "Nb", "C", "C", "C", "C", "C", "C", "C", "C", "C", "C", "C", "Nb", "Nb", "Nb", "Nb", "Nb", "Nb", "Nb", "Nb", "Nb", "Nb", "Nb", "C", "C", "C", "C", "C", "C", "C", "C", "C", "C", "C"], "positions_A": [[-11.858, -10.6, 20.723], [-11.894, -8.703, 22.395], [-11.906, -8.695, 19.072], [-13.536, -7.721, 20.737], [-13.509, -5.832, 22.436], [-13.535, -5.785, 19.113], [-15.157, -4.846, 20.812], [-15.118, -2.922, 22.442], [-15.121, -2.957, 19.134], [-8.534, -10.562, 20.718], [-8.571, -8.681, 22.41], [-8.574, -8.612, 19.092], [-10.241, -7.733, 20.764], [-10.236, -5.84, 22.45], [-10.231, -5.826, 19.135], [-11.862, -4.858, 20.781], [-11.824, -2.933, 22.414], [-11.801, -2.971, 19.084], [-13.464, -1.985, 20.752], [-13.485, -0.068, 22.384], [-13.479, -0.07, 19.067], [-5.24, -10.582, 20.697], [-5.257, -8.694, 22.388], [-5.294, -8.635, 19.056], [-6.917, -7.705, 20.773], [-6.904, -5.819, 22.467], [-6.913, -5.779, 19.16], [-8.567, -4.875, 20.817], [-8.547, -2.944, 22.439], [-8.512, -3.014, 19.122], [-10.172, -2.0, 20.74], [-10.184, -0.074, 22.366], [-10.18, -0.095, 19.034], [-6.879, -2.019, 20.776], [-6.904, -0.085, 22.385], [-6.889, -0.16, 19.06], [1.226, -7.312, 15.94], [0.292, -10.43, 15.938], [-0.02, -0.009, 15.974], [-0.934, -3.107, 15.949], [-1.778, -6.235, 15.931], [-2.679, -9.327, 15.95], [-3.932, -2.094, 15.926], [-4.788, -5.246, 15.937], [-5.676, -8.367, 15.971], [-6.925, -0.973, 15.958], [-7.822, -4.121, 15.942], [-3.745, -7.286, 16.08], [-4.655, -10.399, 16.083], [-1.657, -11.444, 16.073], [-5.869, -3.128, 16.059], [-6.751, -6.258, 16.055], [2.258, -9.376, 16.071], [-8.869, -2.066, 16.07], [0.156, -5.185, 16.059], [-0.738, -8.314, 16.071], [-1.963, -1.047, 16.08], [-2.859, -4.166, 16.075], [-6.758, -6.242, 13.829], [2.252, -9.364, 13.829], [-4.655, -10.404, 13.829], [-8.86, -2.081, 13.829], [0.15, -5.202, 13.829], [-0.751, -8.323, 13.829], [-1.952, -1.04, 13.829], [-2.853, -4.162, 13.829], [-3.754, -7.283, 13.829], [-4.956, 0.0, 13.829], [-5.856, -3.121, 13.829], [-1.802, -6.242, 13.843], [-2.703, -9.364, 13.843], [0.3, -10.404, 13.843], [-3.904, -2.081, 13.843], [-4.805, -5.202, 13.843], [-5.706, -8.323, 13.843], [-6.908, -1.04, 13.843], [-7.809, -4.162, 13.843], [1.201, -7.283, 13.843], [0.0, 0.0, 13.843], [-0.901, -3.121, 13.843], [-4.805, -5.202, 11.601], [-5.706, -8.323, 11.601], [-2.703, -9.364, 11.601], [-6.908, -1.04, 11.601], [-7.809, -4.162, 11.601], [1.201, -7.283, 11.601], [0.0, 0.0, 11.601], [-0.901, -3.121, 11.601], [-1.802, -6.242, 11.601], [0.3, -10.404, 11.601], [-3.904, -2.081, 11.601], [0.15, -5.202, 11.602], [-0.751, -8.323, 11.602], [2.252, -9.364, 11.602], [-1.952, -1.04, 11.602], [-2.853, -4.162, 11.602], [-3.754, -7.283, 11.602], [-1.652, -11.444, 11.602], [-5.856, -3.121, 11.602], [-6.758, -6.242, 11.602], [-4.655, -10.404, 11.602], [-8.86, -2.081, 11.602], [-2.853, -4.162, 9.386], [-3.754, -7.283, 9.386], [-0.751, -8.323, 9.386], [-1.652, -11.444, 9.386], [-5.856, -3.121, 9.386], [-6.758, -6.242, 9.386], [-4.655, -10.404, 9.386], [-8.86, -2.081, 9.386], [0.15, -5.202, 9.386], [2.252, -9.364, 9.386], [-1.952, -1.04, 9.386], [-7.809, -4.162, 9.358], [1.201, -7.283, 9.358], [-5.706, -8.323, 9.358], [3.304, -11.444, 9.358], [-0.901, -3.121, 9.358], [-1.802, -6.242, 9.358], [0.3, -10.404, 9.358], [-3.904, -2.081, 9.358], [-4.805, -5.202, 9.358], [-2.703, -9.364, 9.358], [-6.908, -1.04, 9.358], [-0.901, -3.121, 7.277], [-1.802, -6.242, 7.277], [1.201, -7.283, 7.277], [0.3, -10.404, 7.277], [-3.904, -2.081, 7.277], [-4.805, -5.202, 7.277], [-2.703, -9.364, 7.277], [-6.908, -1.04, 7.277], [-7.809, -4.162, 7.277], [-5.706, -8.323, 7.277], [0.0, 0.0, 7.277], [-5.856, -3.121, 7.11], [-6.758, -6.242, 7.11], [-3.754, -7.283, 7.11], [-4.655, -10.404, 7.11], [-8.86, -2.081, 7.11], [0.15, -5.202, 7.11], [2.252, -9.364, 7.11], [-1.952, -1.04, 7.11], [-2.853, -4.162, 7.11], [-0.751, -8.323, 7.11], [-1.652, -11.444, 7.11]]}}], "run_times": ["starting structure from the learned potential PET-MAD, 2 runs (124 to 146 atoms): 42 to 65 s each on 16 vCPUs (AMD EPYC).", "r²SCAN+rVV10 relaxation in our DFT code, 2 runs (124 to 146 atoms): 617 to 677 s each on 60 vCPUs (AMD EPYC, Intel Xeon).", "r²SCAN+rVV10 single point in our DFT code, 2 runs (124 to 146 atoms): 170 to 251 s each on 60 vCPUs (AMD EPYC).", "r²SCAN+rVV10 single points on the whole and its two parts in our DFT code, 2 runs (124 to 146 atoms): 111 to 151 s each on 60 vCPUs (AMD EPYC)."]}